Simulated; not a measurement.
{"formula": "Sr2UHfP4", "space_group": "P2/m", "property": "magnetic ground state among collinear orders", "method": {"name": "r²SCAN", "program": "dft", "known_error": "On compounds of Ce, Yb and the actinides in our tests, it told rightly whether a magnet has a net moment or is an antiferromagnet in 29 of 41, and gave moments to 30 of 43 that have no magnetic order. Its competing phases and elements may have used any of our builds. Put on one zero, their energies agreed within 0.13 meV per atom in nine of ten, but about one magnetic run in fifty ended in another state."}, "notes": ["The moments are spins alone, and a site's is that within a sphere whose radius is about 0.4 of its atom's shortest bond.", "A label such as P1 counts that element's sites, in the structure's order.", "The values with spin–orbit coupling rest on a further run, with no atom moved and the spins started along c. All the others leave it out. A small change in an actinide's spin doesn't show that the coupling matters little.", "The polarisation is averaged over about 0.1 eV.", "A partly filled 5f shell has several states in r²SCAN, and a calculation can end in one that is up to 0.1 eV per atom above the lowest, with another gap and another ranking of the magnetic orders. In our tests, r²SCAN's volumes for metals with moments on uranium ran from 4% too small to 7% too large.", "The moments on uranium are the spins alone, without the orbital moment, which opposes the spin and is usually as large or larger. The real moments on uranium, and their order, may be quite different, and in many such metals they vanish.", "r²SCAN can give a metal moments that are too large, or that the real one lacks, and can choose the wrong order."], "caution": "Some of these results are doubtful; see the notes after them.", "values": {"magnetic_order": "ferromagnetic", "kind_of_order_is_decided_in_this_method": false, "net_moment_μB_per_formula_unit": 1.88, "magnetisation_T": 0.11, "site_moments_μB": {"U": 1.85, "P1": -0.07, "P2": -0.04}, "spin_polarisation_at_fermi_level_percent": 60, "with_spin_orbit": {"sizes_of_spin_moments_μB": {"U": 1.7}, "net_spin_moment_μB_per_formula_unit": 1.74}, "without_it_on_the_same_k_points": {"sizes_of_spin_moments_μB": {"U": 1.85}, "net_spin_moment_μB_per_formula_unit": 1.85}, "list_of_orders": [{"order": "parallel spins", "energy_meV_per_magnetic_atom": 0}, {"order": "spins opposed in none of the U–U pairs at 4.04 Å, none at 6.98 Å and all at 7.26 Å", "energy_meV_per_magnetic_atom": 0.6}, {"order": "spins opposed in none of the U–U pairs at 4.04 Å, all at 6.98 Å and none at 7.26 Å", "energy_meV_per_magnetic_atom": 4.1}, {"order": "spins opposed in none of the U–U pairs at 4.04 Å, all at 6.98 Å and all at 7.26 Å", "energy_meV_per_magnetic_atom": 4.2}, {"order": "spins opposed in all of the U–U pairs at 4.04 Å, all at 6.98 Å and none at 7.26 Å", "energy_meV_per_magnetic_atom": 63}]}, "structure": {"cell": {"a": 6.98, "b": 4.042, "c": 7.262, "beta": 108.54}, "sites": [["Sr", "1a", 0, 0, 0], ["Sr", "1e", 0.5, 0.5, 0], ["U", "1f", 0, 0.5, 0.5], ["Hf", "1g", 0.5, 0, 0.5], ["P", "2m", 0.2486, 0, 0.7119], ["P", "2n", 0.2722, 0.5, 0.2909]], "relaxed_in": "r²SCAN", "starting_structure": "a calculated one from the Alexandria database"}, "ground_state": {"method": "r²SCAN", "program": "dft", "energy_above_hull_meV_per_atom": 5}, "notes_on_the_results": {"notes": ["By their coarse meshes of k-points, the list's energies can be several meV off.", "The magnetic order is undecided, since the lowest states are too close to rank with confidence. One of them has opposed spins and no net moment, and the values are for another.", "This is the lowest state found from ten collinear starts. The list's distances and energies, per U, are from rougher runs with fewer k-points, on the structure relaxed from parallel spins. With the full k-points, and relaxed only where that promised a gain, the best other state lies 1.0 meV per U higher. The list leaves out further states, from +54 up.", "It isn't a half-metal: the minority spin has a gap of 0.30 eV, but the Fermi level lies 0.29 eV above it. DFT can miss strong correlation in the 5f bands of uranium, so the real states at the Fermi level may be quite different."]}}